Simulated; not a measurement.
{"formula": "Au", "space_group": "R-3m", "property": "Mössbauer parameters", "of": {"nucleus": "197Au"}, "method": {"name": "r²SCAN", "program": "dft", "known_error": "Those of linear gold(I) were 11 to 38% too small, and those of square-planar gold(III) up to 1.9 mm/s off, most of all where the measured one is near zero."}, "notes": ["Spin–orbit coupling is left out, which can move the gradients at and beside Au. In our tests it moved some heavy elements' by next to nothing, and Bi's in Bi₂Se₃ by over half."], "caution": "Some of these results are doubtful; see the notes after them.", "structure": {"cell": {"a": 2.898, "c": 7.237}, "sites": [["Au", "3a", 0, 0, 0]], "relaxed_in": "r²SCAN", "starting_structure": "a calculated one from the Open Quantum Materials Database"}, "values": {"sites": {"Au": {"isomer_shift_mm_per_s": null, "quadrupole_splitting_mm_per_s": 0.12}}}, "ground_state": {"method": "r²SCAN", "program": "dft", "energy_above_hull_meV_per_atom": 0, "magnetic_order": "none"}, "notes_on_the_results": {"notes": ["The parameters are for atoms at rest. Velocities are for the γ ray of 77.3 keV. The splitting has the sign of eQVzz, for the ground level's tabulated quadrupole moment Q of +547 mb (Stone, IAEA, INDC(NDS)-0833, 2021).", "At Au the isomer shift comes out as −0.92 mm/s.", "At Au, a coarser mesh of k-points changes the quadrupole splitting by 0.05 mm/s.", "So its gradient, in 10²¹ V/m², isn't given as a value: Vzz = +1.14 along c and η = 0.", "By Löwdin's projections in the DFT code, Au's d orbitals hold 9.78 electrons, and dxy + dx²−y² − (dxz + dyz)/2 − dz² is −0.01, with z along the axis of Vzz. These counts move charge from anions to cations, so they compare only between sites with like neighbours, and to about 0.03 electron. A positive imbalance makes Vzz more positive, but uneven p orbitals, which aren't counted, often outweigh it.", "The isomer shift is against a source in Pt, from the density at the nucleus by a straight line that is fitted to the measured shifts of 12 sites. It misses those by nearly a fifth of their range, so the shift isn't given as a value.", "The remaining notes are on the crystal's structure and ground state.", "The crystal's structure is within 0.1 Å of space group Fm-3m."]}, "run_times": {"this_property": ["r²SCAN single point with electric field gradients (1 atom, 38×38×38 k-mesh): 34 s on 4 vCPUs (Intel Xeon).", "r²SCAN single point with electric field gradients on a coarser k-mesh as a check (1 atom, 28×28×28 k-mesh): 19 s on 4 vCPUs (Intel Xeon).", "r²SCAN single point (1 atom, 23×23×23 k-mesh): 5 s on 4 vCPUs (AMD EPYC).", "Together these used 3.9 vCPU-minutes."]}}